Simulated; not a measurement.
{"formula": "CsBe2AcF8", "space_group": "R-3", "property": "effective masses", "method": {"name": "r²SCAN without spin–orbit coupling or phonons, as the bare bands' conductivity masses, averaged over each edge's carriers at 300 K", "program": "The DFT code and BoltzTraP2 26.3.1"}, "notes": ["A carrier's mass is the harmonic mean over directions.", "The distance to the next band is the least at one k-point, among the states within 0.1 eV of the edge.", "Spin–orbit coupling on its heavy atoms can change the masses markedly.", "The remaining notes are on the crystal's structure and ground state.", "The gap of a halide in r²SCAN is typically 25 to 35% too narrow, by our tests."], "caution": "Some of these results are doubtful; see the notes after them.", "structure": {"cell": {"a": 5.167, "c": 26.014}, "sites": [["Cs", "3a", 0, 0, 0], ["Be", "6c", 0, 0, 0.2454], ["Ac", "3b", 0, 0, 0.5], ["F", "6c", 0, 0, 0.3023], ["F", "18f", 0.0309, 0.2942, 0.7786]], "relaxed_in": "r²SCAN", "starting_structure": "a calculated one from the Alexandria database"}, "values": {"electron_mass_mₑ": 0.55, "electron_masses_by_direction_mₑ": {"in the ab plane": 0.55, "along c": 0.56}, "electron_density_of_states_mass_mₑ": 0.54, "effective_density_of_conduction_states_at_300_K_per_cm3": 1e+19, "conduction_bottom_at": "Γ", "distance_to_the_next_conduction_band_eV": 1.15, "hole_mass_mₑ": 8.2, "hole_masses_by_direction_mₑ": {"in the ab plane": 7.5, "along c": 10}, "hole_density_of_states_mass_mₑ": 11, "effective_density_of_valence_states_at_300_K_per_cm3": 8.7e+20, "valence_top_at": "Γ", "distance_to_the_next_valence_band_eV": 0.0}, "ground_state": {"method": "r²SCAN", "program": "dft", "energy_above_hull_meV_per_atom": 74, "magnetic_order": "none"}, "notes_on_the_results": {"notes": ["Two bands meet at the valence top, to within 5 meV."], "on_the_method": {"known_error": "We have no test on bands as narrow as its holes', whose masses depend strongly on the functional, and whose real carriers often hop as small polarons, while in our tests the electrons' masses of 12 semiconductors were 8% off HSE06's."}}, "run_times": {"this_property": ["r²SCAN single point with band energies (12 atoms, 49 k-points, bands at 46 k-points): 21 s on 4 vCPUs (Intel Xeon).", "r²SCAN single point with band energies, 4 runs (12 atoms, 49 k-points): from 10 s (bands at 119 k-points) to 27 s (bands at 320 k-points) on 16 vCPUs (Intel Xeon), summing to 71 s.", "BoltzTraP2, band interpolation and Boltzmann transport (12 atoms, 5 bands, 423 irreducible k-points): 4 s on 4 vCPUs (AMD EPYC).", "Together these used 21 vCPU-minutes."]}}